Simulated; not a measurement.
{"formula": "ScHfCu2Sn2", "space_group": "P3m1", "property": "optical response and colour of a metal", "method": {"name": "r²SCAN", "program": "dft", "known_error": "In our tests on 21 metals, its reflectance near 633 nm missed the measured one by 4 percentage points in the median, but by 19 to 28 in copper, TiN and AuAl₂, and in an earlier test by 38 in VN."}, "notes": ["The spectrum is that of independent particles, without local fields or spin–orbit coupling. The free electrons' damping isn't calculated, but taken as 0.1 eV. The transitions between bands are smeared by 0.1 eV, and their lifetimes, which would smooth peaks and dips, are left out.", "A reflectance is a flat surface's at normal incidence, and the colour is that of its mirror reflection in daylight. They and ε are means over polarisations. The film is free-standing and has that mean ε, and the sunlight is AM1.5G. The sphere is far smaller than the wavelength, and a value for a range is a mean over photon energy.", "r²SCAN puts the filled d bands of Cu too high, so any transitions from them begin too low, in a true metal by some tenths of an eV.", "The lowest plasmon is taken as the first energy at which ε₁ rises through zero with an ε₂ under 2, or under 5 if that zero is sharp. The strongest peak of energy loss can lie far higher. Over 8 eV ε₁ often grazes zero, so the plasmon can be many eV wide, and another zero could have counted. Its energy hasn't been tested against measurement."], "values": {"unscreened_plasma_energy_of_free_electrons_eV": 2.92, "least_unscreened_plasma_energy_over_polarisations_eV": 2.74, "polarisation_of_plasmon_and_onset": "none, as they are those of the mean ε", "lowest_plasmon_eV": 14.11, "interband_onset_eV": null, "reflectance_percent": {"450 nm": 45, "550 nm": 52, "633 nm": 53, "650 nm": 53}, "permittivity_at_633_nm": {"ε1": 5.2, "ε2": 24}, "interband_ε2": {"0.5 eV": 14, "0.75 eV": 15, "1 eV": 20, "1.25 eV": 19, "1.5 eV": 21, "2 eV": 23, "3 eV": 16, "5 eV": 12}, "colour_CIELAB": {"L*": 77, "a*": 0, "b*": 6, "C*": 6}, "sunlight_absorbed_by_an_opaque_piece_percent": 50, "daylight_through_a_10_nm_film_percent": 23, "width_of_hyperbolic_range_eV": 0.0, "absorption_of_a_small_sphere_in_water_um2_per_um3": {"400 to 700 nm": 12, "700 to 1350 nm": 3.7}, "mean_interband_ε2_from_800_to_2500_nm": 18}, "structure": {"cell": {"a": 4.41, "c": 6.665}, "sites": [["Sc", "1a", 0, 0, 0], ["Hf", "1a", 0, 0, 0.4994], ["Cu", "1b", "1/3", "2/3", 0.1754], ["Cu", "1c", "2/3", "1/3", 0.6624], ["Sn", "1b", "1/3", "2/3", 0.7617], ["Sn", "1c", "2/3", "1/3", 0.2569]], "relaxed_in": "r²SCAN", "starting_structure": "a calculated one from the Open Quantum Materials Database"}, "ground_state": {"method": "r²SCAN", "program": "dft", "energy_above_hull_meV_per_atom": 14, "magnetic_order": "none"}, "notes_on_the_results": {"notes": ["The free electrons' plasma energy is 2.92 eV (3.0 across c and 2.7 along c). The mean ε₁ first rises through zero at 0.53 eV, but with an ε₂ of 19 that is too damped to count as a plasmon. The lowest zero that is sharp, or has little loss, is the plasmon at 14.11 eV.", "Up to 8 eV, the mean ε₂ of the transitions between bands has a local peak of 27 at 1.8 eV. It is already over 1 at 0.3 eV, the lowest energy that is looked at, so no onset is given. A clear window, in which it stays under 1 just above the plasmon, is looked for only where the plasmon lies under 5 eV.", "At 633 nm, by axis, ε is 8.1 + 20i across c and −0.51 + 33i along c. Depending on the polarisation, it reflects 49% across c and 62% along c, a contrast of 13 points.", "The absorption of a small sphere of it in water has no strong, clear peak between 0.5 and 5 eV, but rises to 46 μm² per μm³ by 5 eV. The sphere's plasmon needs ε₁ near −3.5 and a small ε₂.", "From 1.95 eV to 2.50 eV, ε₁ is negative for one polarisation and positive for another, and that is the widest of several such stretches. But to count as hyperbolic it has to be larger in size than ε₂ in both, and no such range is 0.05 eV wide. Within that stretch it comes nearest at 2.32 eV, where ε is 5.6 + 19i across c and −3.5 + 18i along c."]}, "run_times": {"this_property": ["r²SCAN single point with independent-particle optics (6 atoms, 700 k-points, 96 bands, k·p interpolation between the k-points): 77 s on 4 vCPUs (AMD EPYC)."]}}